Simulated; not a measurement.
{"material": "amorphous Al₆₂Y₂₅Sr₁₃ oxide", "nominal_atomic_percent": {"Al": 25.46, "O": 58.93, "Sr": 5.34, "Y": 10.27}, "how_its_cells_were_made": "The learned potential PET-MAD-S 1.6 cooled 6 melts of about 101 atoms (starting temperature 3500 to 4100 K) at 77 to 90 K/ps, with its pressure corrected to DFT's, to 45% of their starting temperature, and then to 300 K in a few ps. VASP, in r²SCAN+rVV10 without spin, then relaxed each glass's atoms and volume at 0 K. Springs kept the hot anions from pairing. So fast a quench leaves more disorder than a real glass has, and the composition may really crystallise or unmix.", "cell": "Number 4 of 6. One cell's values scatter about the glass's.", "atoms_in_the_cell": {"Al": 26, "O": 60, "Sr": 6, "Y": 10}, "structure": {"method": "A learned potential's quench, last relaxed in r²SCAN+rVV10 by our DFT code.", "cubic_cell_side_angstrom": 11.106, "positions_angstrom": {"Al": [[4.99, 7.13, 7.99], [9.11, 1.67, 4.69], [2.57, 8.6, 5.46], [3.23, 2.13, 5.3], [10.02, 10.02, 9.1], [1.96, 3.76, 0.67], [5.19, 7.28, 5.13], [1.07, 8.81, 2.87], [0.32, 5.06, 9.35], [5.9, 10.0, 9.46], [0.62, 9.96, 0.22], [9.43, 3.26, 7.45], [3.28, 0.36, 10.2], [7.67, 8.6, 7.63], [3.94, 7.58, 2.21], [1.02, 3.11, 3.65], [10.44, 7.34, 7.53], [4.83, 2.31, 0.52], [6.48, 6.34, 1.38], [6.26, 9.43, 1.6], [10.28, 3.47, 1.51], [7.68, 4.25, 3.79], [7.12, 3.65, 0.91], [8.43, 6.16, 6.04], [6.51, 2.05, 8.94], [3.4, 2.66, 8.15]], "O": [[6.81, 5.23, 11.05], [0.75, 8.36, 10.72], [6.4, 0.35, 8.53], [6.4, 9.82, 11.04], [1.71, 7.08, 5.29], [8.25, 2.61, 3.45], [5.83, 2.68, 1.91], [3.98, 0.82, 0.6], [0.46, 2.85, 0.33], [2.67, 1.88, 9.53], [8.36, 9.71, 8.81], [9.91, 7.2, 5.85], [5.98, 8.6, 8.22], [10.71, 2.43, 2.88], [10.82, 3.53, 8.59], [10.07, 5.78, 10.22], [4.36, 6.39, 6.48], [1.78, 9.6, 4.25], [6.82, 6.89, 5.78], [3.11, 4.38, 8.28], [5.9, 5.72, 8.56], [10.98, 8.83, 8.23], [8.48, 4.73, 7.14], [7.03, 4.92, 2.31], [6.2, 2.64, 10.56], [4.66, 6.71, 3.6], [1.59, 5.18, 10.69], [10.68, 7.89, 2.79], [7.09, 7.86, 1.91], [8.76, 3.04, 0.75], [4.56, 9.21, 2.09], [2.34, 9.53, 6.94], [9.75, 0.08, 4.29], [0.86, 10.26, 1.87], [0.57, 6.13, 7.95], [2.08, 3.8, 2.41], [3.66, 3.81, 5.49], [4.12, 10.28, 9.25], [1.7, 10.75, 10.21], [8.63, 7.14, 7.95], [10.43, 0.36, 8.14], [7.12, 10.64, 2.62], [3.7, 3.64, 0.33], [3.63, 7.23, 9.07], [6.26, 3.88, 4.71], [4.35, 8.79, 5.33], [4.7, 6.45, 1.02], [2.82, 1.56, 6.9], [10.28, 10.77, 10.72], [8.12, 2.5, 8.42], [8.81, 5.35, 4.5], [2.16, 7.58, 2.13], [7.77, 9.58, 6.23], [10.61, 5.08, 2.1], [7.49, 1.22, 5.48], [1.86, 1.73, 4.31], [9.89, 2.21, 6.16], [4.45, 1.07, 4.61], [5.18, 2.68, 7.97], [0.85, 4.35, 4.92]], "Sr": [[9.4, 0.55, 1.84], [0.66, 0.16, 5.87], [4.38, 4.42, 3.09], [3.08, 0.01, 2.77], [4.64, 10.75, 6.71], [8.52, 8.99, 4.04]], "Y": [[0.23, 6.67, 0.82], [8.32, 0.37, 7.22], [2.2, 5.31, 6.41], [10.9, 6.09, 4.14], [8.09, 5.42, 9.3], [4.19, 5.38, 10.14], [0.4, 1.59, 9.62], [2.13, 8.8, 8.93], [6.37, 1.35, 3.68], [5.55, 4.41, 6.61]]}}, "density": {"method": "The volume that VASP's r²SCAN+rVV10 gave after the learned potential's quench.", "known_error": "It was 4% from the measured density (root mean square) in 45 oxide glasses and dense films.", "g_per_cm3": 3.73}, "thermal_conductivity": {"method": "Calculated by the harmonic theory of Allen and Feldman, in r²SCAN+rVV10 without spin, by our plane-wave PAW DFT code. That relaxed the cell's atoms again at its volume, to 0.003 eV/Å, and found its force constants by perturbation theory, at 500 eV and Γ. They were interpolated to 4×4×4 wavevectors, with the long-ranged forces of the Born charges. A mode's diffusivity sums its couplings to the others by the heat flux, and we gave that sum's delta function a Gaussian's standard deviation of 1.2 meV, which is four spacings of the lower half of the modes. The modes have Bose–Einstein statistics, and the structure is frozen at every temperature. Anharmonicity, the long free paths of sound waves, any electrons' heat and a film's interfaces are left out.", "known_error": "It usually reads low, and it failed its check on films. For about 55 bulk oxide glasses at room temperature, it gave a median 0.8 of the measured value, and 0.65 to 1.1 for eight in ten. About a quarter of those were measured as diffusivities, which we multiplied by our own heat capacities. For 19 oxide and nitride films the median was 0.8 too, but that range was 0.5 to 1.6, and it predicted the changes between one laboratory's films no better than assuming none. In–Zn and In–Ga–Zn oxides read 0.45 to 0.75, and no oxide of Hf or Zr could be checked. Other temperatures are nearly unchecked, and the cold values can be much lower still, as Si₃N₄'s was at 100 K.", "at_300_k_w_per_m_k": 0.9, "along_x_y_and_z_at_300_k_w_per_m_k": [0.919, 0.825, 0.955], "by_temperature_w_per_m_k": {"100 K": 0.45, "150 K": 0.625, "200 K": 0.748, "250 K": 0.836, "300 K": 0.9, "400 K": 0.982, "500 K": 1.03, "600 K": 1.06}}, "dielectric_response": {"method": "Perturbation theory in r²SCAN+rVV10 by our DFT code, on a shifted 2×2×2 mesh, with the ions' part from the harmonic modes at Γ. One soft mode can dominate that part in a cell.", "known_error": "These weren't themselves checked against measurements. In 356 oxide cells both constants were a median 2% above those of a method in VASP, whose static constant erred by about 25% against measured oxides. That one was 1.6 to 1.8 times too high for five of nine films with much La or Zr, and only 0.4 to 0.6 of the four highest measured constants, those of Nb₂O₅, SrTa₂O₆, LaLuO₃ and a bismuth borate.", "electronic_dielectric_constant": 3.0, "static_dielectric_constant": 11.2, "mean_born_charges_e": {"Al": 2.59, "O": -1.96, "Sr": 2.44, "Y": 3.57}}, "run_times": ["r²SCAN+rVV10 relaxation, perturbation theory with a field and Allen–Feldman sums in our DFT code (102 atoms): 514 s on 16 vCPUs (AMD EPYC)."]}